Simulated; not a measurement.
{"formula": "C13H9N5O5Zn", "space_group": "C2/c", "property": "relaxed structure and formation energy", "method": {"name": "r²SCAN+rVV10", "program": "dft", "known_error": "On molecular and organic crystals with hydrogen in our tests, none with a Hubbard U, it put 14 formation energies 0.1 eV per atom below their measured enthalpies, and made volumes 5% too small, on average. Its competing phases and elements may have used any of our builds. Put on one zero, their energies agreed within 0.13 meV per atom in nine of ten, but about one magnetic run in fifty ended in another state."}, "notes": ["The hull is built from a list of measured and predicted phases of these elements, in the same method. Most of those were relaxed by a learned potential and then loosely by DFT, which in a few left the potential's cell as it was.", "The formation energy leaves out zero-point energy, which matters with so much hydrogen.", "An organic compound can lie far above the hull and still keep, since its bonds change only over high barriers.", "The groups are judged by their atoms' distances, and leave out bonds to metals.", "A label such as C1 counts that element's sites, in the structure's order.", "The formation energy is relative to hcp Zn, graphite, O₂ molecules, N₂ molecules and H₂ molecules.", "Our list of phases has no other structure of this formula, so none was compared.", "The gap in r²SCAN+rVV10 is typically 20 to 30% too narrow, by our tests."], "structure": {"cell": {"a": 12.258, "b": 13.671, "c": 7.482, "beta": 94.46}, "sites": [["Zn", "4a", 0, 0, 0], ["C", "4e", 0, 0.1753, 0.25], ["C", "4e", 0, 0.2854, 0.25], ["C", "4e", 0, 0.4886, 0.25], ["C", "8f", 0.0812, 0.3355, 0.1676], ["C", "8f", 0.0838, 0.4372, 0.1765], ["C", "8f", 0.178, 0.4104, 0.5867], ["C", "8f", 0.2204, 0.1079, 0.466], ["C", "8f", 0.2289, 0.0483, 0.9234], ["O", "4e", 0, 0.9113, 0.25], ["O", "8f", 0.0398, 0.134, 0.1199], ["O", "8f", 0.0881, 0.227, 0.7497], ["N", "4e", 0, 0.817, 0.25], ["N", "8f", 0.1632, 0.0215, 0.4715], ["N", "8f", 0.1726, 0.4896, 0.113], ["H", "4e", 0, 0.5677, 0.25], ["H", "8f", 0.1109, 0.3618, 0.6058], ["H", "8f", 0.1416, 0.2941, 0.1015], ["H", "8f", 0.1849, 0.1761, 0.5038], ["H", "8f", 0.2059, 0.1239, 0.9042]], "relaxed_in": "r²SCAN+rVV10", "before_relaxation": {"source": "a measured one from the Crystallography Open Database", "space_group": "C2/c", "cell": {"a": 12.392, "b": 13.697, "c": 7.612, "beta": 93.13}, "sites": [["Zn", "4a", 0, 0, 0], ["C", "4e", 0, 0.1755, 0.25], ["C", "4e", 0, 0.2855, 0.25], ["C", "4e", 0, 0.489, 0.25], ["C", "8f", 0.0806, 0.3359, 0.1672], ["C", "8f", 0.0832, 0.4372, 0.1766], ["C", "8f", 0.1776, 0.4107, 0.5816], ["C", "8f", 0.2212, 0.1073, 0.4684], ["C", "8f", 0.2292, 0.0475, 0.9205], ["O", "4e", 0, 0.9133, 0.25], ["O", "8f", 0.0374, 0.134, 0.1189], ["O", "8f", 0.0871, 0.2265, 0.7525], ["N", "4e", 0, 0.8173, 0.25], ["N", "8f", 0.1629, 0.0211, 0.4696], ["N", "8f", 0.1722, 0.4902, 0.1117], ["H", "4e", 0, 0.5569, 0.25], ["H", "8f", 0.1227, 0.3653, 0.5934], ["H", "8f", 0.1319, 0.3022, 0.1065], ["H", "8f", 0.1947, 0.1684, 0.4975], ["H", "8f", 0.211, 0.1132, 0.9092]]}}, "values": {"formation_energy_eV_per_atom": -0.221, "energy_above_hull_meV_per_atom": 321, "cohesive_energy_eV_per_atom": 5.1, "band_gap_eV": 3.35, "gap_is_direct": false, "least_direct_gap_eV": 3.38, "density_g_per_cm3": 2.02, "volume_Å3_per_atom": 9.47, "magnetic_order": "none", "covalent_groups_of_non_metals_per_formula_unit": {"C13H9N4O2": 1, "NO3": 1}, "dimensions_of_bonding": 3, "is_polar": false, "nearest_neighbours_Å": {"C–H": 1.07, "O–N": 1.24, "C–O": 1.26, "C–N": 1.32, "C–C": 1.36, "Zn–N": 2.05}, "neighbours": {"Zn": "2 N at 2.05 Å and 4 O (2 at 2.08 and 2 at 2.23 Å) [ZnN₂O₄ octahedron, angles 82 to 98°]", "C1": "2 O at 1.26 Å (127° apart) and 1 C at 1.50 Å", "C2": "3 C (2 at 1.39 and 1 at 1.50 Å)", "C3 and C4": "1 H at 1.08 Å and 2 C at 1.39 Å (C–C–C 119°)", "C5": "2 C at 1.39 Å and 1 N at 1.42 Å", "C6 and C7": "1 H at 1.07 to 1.08 Å, 1 C at 1.36 Å and 1 N at 1.38 Å (C–C–N 106 to 109°)", "C8": "1 H at 1.08 Å and 2 N at 1.32 and 1.36 Å (N–C–N 110°)", "O1": "1 N at 1.29 Å and 2 Zn at 2.23 Å", "O2": "1 C at 1.26 Å and 1 Zn at 2.08 Å (C–O–Zn 130°)", "O3": "1 N at 1.24 Å", "N1": "3 O (2 at 1.24 and 1 at 1.29 Å)", "N2": "2 C at 1.32 and 1.38 Å (107° apart) and 1 Zn at 2.05 Å", "N3": "3 C (1 at 1.36, 1 at 1.38 and 1 at 1.42 Å)", "H1, H2, H3, H4 and H5": "1 C at 1.07 to 1.08 Å"}, "shortest_distances_of_other_pairs_Å": {"Zn–Zn": 3.74}, "lowest_mixture_of_other_formulas": [{"formula": "NH4CH2O2N", "space_group": "Ibam", "share_of_atoms": 0.333, "formation_energy_eV_per_atom": -0.731, "structure_is_from": "the Materials Project"}, {"formula": "C", "share_of_atoms": 0.288}, {"formula": "C3H6N6", "space_group": "P2_1/c", "share_of_atoms": 0.227, "formation_energy_eV_per_atom": -0.23}, {"formula": "ZnCO3", "space_group": "R-3c", "share_of_atoms": 0.151, "formation_energy_eV_per_atom": -1.623, "structure_is_from": "the Materials Project"}], "energy_above_that_mixture_meV_per_atom": 321}, "measured": ["Measured at 100 K: a = 12.392 Å, b = 13.697 Å, c = 7.612 Å and β = 93.13° (Aijaz et al., Crystal Growth & Design, 2011; COD 4500289). The relaxed volume is 3.1% smaller. In the measured cell, the relaxed fractional coordinates put every atom but H within 0.04 Å of its measured place, and every H within 0.19 Å. A measured place of H is often rough, above all where it was found with X-rays, which hardly see H and put it too near the atom that it is bonded to."], "notes_on_the_results": {"notes": ["DFT reaches this structure both by itself and after a learned potential has taken the relaxation's first steps. No distortion of lower symmetry was looked for, except any that an order of spins or orbitals brings, so the crystal may be unstable against one.", "Through its 4 O, Zn shares corners with 2 Zn (Zn–O–Zn 114°) and 2 N. Through its 3 O, N1 shares corners with 2 Zn. That count leaves out C.", "No moments survive from a start with parallel spins.", "The band gap is indirect, from a point near k = (0.2, 0, −0.33) to Γ. At their nearest, the two edges' k-points lie 0.29 Å⁻¹ apart. The least direct gap lies at a point near k = (0.15, 0, −0.1). Here k is in the reciprocal axes of the conventional cell."]}, "run_times": {"relaxation_and_ground_state": ["The learned potential PET-MAD, first guess at the structure, which DFT may not use (66 atoms): 30 s on 4 vCPUs (AMD EPYC).", "r²SCAN+rVV10 single point, 3 runs (66 atoms): from 16 s to 29 s (both of those: 16 k-points, spin-polarised) on 16 vCPUs, summing to 64 s.", "r²SCAN+rVV10 relaxation, 2 runs (66 atoms): 22 s (12 k-points, 9 steps) and 31 s (16 k-points, 11 steps) on 16 vCPUs (AMD EPYC).", "r²SCAN+rVV10 single point with band energies, 3 runs (66 atoms, 16 k-points): from 15 s (bands at 11 k-points) to 29 s (bands at 61 k-points) on 16 vCPUs (AMD EPYC), summing to 61 s.", "Together these used 49 vCPU-minutes."]}}